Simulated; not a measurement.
{"formula": "Bi2ZnFeO6", "space_group": "R3", "property": "refractive index and optical absorption", "method": {"name": "r²SCAN+U by independent particles, moved to HSE06's gap, without excitons, local fields, phonons or spin–orbit coupling", "program": "dft", "known_error": "We have no test on magnets, and in our tests on 54 other crystals with direct gaps over 1.2 eV, it missed the refractive index measured below the gap by 3% on average."}, "notes": ["Those differ slightly, which adds to the error of any difference between the runs, and can by itself fail a check.", "HSE06 can hold up moments and open a false gap in a compound that is really a metal, as many with one d electron or a mixed valence are.", "The onsets share the error of HSE06's gap. In our tests on 44 magnetic insulators of 3d metals, HSE06 missed the measured gap, mostly an edge of absorption, by 0.7 eV on average, and was usually too wide.", "The remaining notes are on the crystal's structure and ground state.", "In our tests on oxides, the gap in r²SCAN with a U missed measured ones by 0.5 eV on average, and was about as often too wide as too narrow.", "r²SCAN+U can choose the wrong magnetic order, or give one to a crystal that really has none."], "caution": "Some of these results are doubtful; see the notes after them.", "values": {"refractive_index_at_long_wavelengths": 2.8, "electronic_permittivity": 7.82, "refractive_index_at_589_nm": 2.61, "refractive_index_at_589_nm_by_polarisation": {"across c": 2.74, "along c": 2.33}, "birefringence_at_long_wavelengths": 0.442, "birefringence_at_589_nm": 0.462, "abbe_number": null, "onset_of_direct_absorption_at_1_per_μm_eV": 1.22, "onset_above_band_gap_eV": 0.25, "onset_of_direct_absorption_at_10_per_μm_eV": 1.26, "direct_absorption_at_589_nm_per_μm": 6.0, "efficiency_of_an_ideal_solar_cell_0.5_μm_thick_by_direct_absorption_percent": 24.4}, "structure": {"cell": {"a": 5.564, "c": 14.193}, "sites": [["Bi", "3a", 0, 0, 0], ["Bi", "3a", 0, 0, 0.4926], ["Zn", "3a", 0, 0, 0.2193], ["Fe", "3a", 0, 0, 0.7141], ["O", "9b", 0.0723, 0.7097, 0.2794], ["O", "9b", 0.0902, 0.3484, 0.7766]], "relaxed_in": "r²SCAN+U (U = 2.5 eV on Fe)", "starting_structure": "a calculated one from the Alexandria database"}, "ground_state": {"method": "r²SCAN+U", "program": "dft", "energy_above_hull_meV_per_atom": 88, "magnetic_order": "antiferromagnetic", "kind_of_order_is_decided_in_this_method": false}, "notes_on_the_results": {"notes": ["Every transition is moved up by 0.77 eV, which makes the least direct gap 1.22 eV, as in HSE06. The band gap in HSE06 is 0.98 eV, and without phonons nothing is absorbed between the two.", "The transition across r²SCAN+U's least direct gap is weak: its Kane energy 2|p|²/m is 0.07 eV, as a mean over polarisations (0.10 across c and 0.01 along c). No transition at that point up to 3.0 eV higher has a mean Kane energy of 1 eV. But absorption is strong just above that gap, so the transition across the least direct gap doesn't describe the edge.", "The polarisations' onsets lie close together: their spread, from where one reaches 1 per μm to where all do, is 0.01 eV.", "Up to 8 eV, the mean ε₂, smoothed, has peaks of 6.5 at 1.4 eV, 3.4 at 2.6 eV, 3.5 at 3.5 eV and 7.2 at 5.7 eV.", "Light of 589 nm lies above the direct gap, so the index there is the real part of a complex one, which we haven't tested and which can change fast with the wavelength. The mean index rises by 0.2880 from 656 to 486 nm, for an Abbe number of 5.6, which doesn't count, since the crystal absorbs at or near those wavelengths.", "Sunlight (AM1.5G) offers 49.5 mA/cm² above the band gap of 0.98 eV, of which a film 500 nm thick on a mirror, with no reflection at its front, absorbs 38.8 by direct transitions. With only the radiative loss of a perfect absorber with that gap, a film's efficiency would be 24.4%. That is as uncertain as the absorption near the edge.", "The shift exceeds the gap that it corrects, so the strength of the absorption near the edge is uncertain. Where that absorption is strong, the index is uncertain too, even at long wavelengths. In a magnet one shift for all transitions is crude, and those within an ion's own shell, which colour many such crystals, are missing. Its magnetic order, with its orbitals, has less symmetry than the given structure, and so adds to any difference between polarisations. Domains, or warmth, would average that part out. If p, d or f levels of Bi form a band edge, spin–orbit coupling mixes them, which can brighten a weak or forbidden transition, though not one that parity forbids.", "The order of its spins splits polarisations that the given structure makes alike, so the spread of the onsets is unsure, and the birefringence may owe something to that order.", "The remaining notes are on the crystal's structure and ground state.", "The magnetic order is undecided, since the states that were compared may fill their orbitals differently.", "In its magnetic order, a distortion strains the crystal by up to 0.5% and shifts atoms by up to 0.02 Å, which is averaged out in the structure that is given."]}, "run_times": {"this_property": ["HSE06 single point with band energies (20 atoms, 32 k-points, bands at 3 k-points, spin-polarised): 88 s on 16 vCPUs (AMD EPYC).", "PBEsol+U single point, 2 runs (20 atoms, 12 k-points, spin-polarised): 12 to 18 s each on 4 vCPUs (AMD EPYC).", "PBEsol+U search for the lowest filling of the orbitals (20 atoms, 12 k-points, spin-polarised, light settings): 30 s on 4 vCPUs (AMD EPYC).", "HSE06 single point with band energies (20 atoms, 32 k-points, bands at 3 k-points, spin-polarised): 6.3 min on 16 vCPUs (AMD EPYC).", "r²SCAN+U single point with independent-particle optics, 2 runs (20 atoms, 200 k-points, spin-polarised): 2.8 min (1 k-point for the optics, 34 empty bands) and 37 min (67 empty bands) on 16 vCPUs (AMD EPYC).", "Together these used 13 vCPU-hours."]}}